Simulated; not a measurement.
{"formula": "KPbAs", "space_group": "P6_3mc", "property": "refractive index and optical absorption", "method": {"name": "r²SCAN+rVV10 by independent particles, moved to HSE06's gap, without excitons, local fields, phonons or spin–orbit coupling", "program": "dft", "known_error": "In our test on PbTe, whose gap spin–orbit coupling nearly closes, this method falsely made it a solar cell of 28% efficiency."}, "notes": ["The onsets share the error of HSE06's gap. In our tests on 56 compounds of Tl, Pb or Bi, HSE06 without spin–orbit coupling missed the measured gap by 0.5 eV on average, and was usually too wide.", "Coordinates of k are in the reciprocal axes of the conventional cell.", "The remaining notes are on the crystal's structure and ground state.", "The ground state's two gaps alone don't show whether spin–orbit coupling has inverted the bands.", "Without spin–orbit coupling, the gap in r²SCAN+rVV10 of a compound of Pb, Bi or Po can be far wider than the real one, as it is in PbTe and Bi₂Te₃.", "With spin–orbit coupling a gap in r²SCAN+rVV10 is usually too narrow, unless the bands are inverted, so it needn't be nearer the real one than the gap without."], "caution": "Some of these results are doubtful; see the notes after them.", "structure": {"cell": {"a": 4.272, "c": 12.326}, "sites": [["K", "2b", "1/3", "2/3", 0], ["Pb", "2a", 0, 0, 0.2204], ["As", "2b", "1/3", "2/3", 0.3306]], "relaxed_in": "r²SCAN+rVV10", "starting_structure": "a calculated one from the Alexandria database"}, "values": {"refractive_index_at_long_wavelengths": 3.29, "electronic_permittivity": 10.8, "refractive_index_at_589_nm": 4.01, "refractive_index_at_589_nm_by_polarisation": {"across c": 4.37, "along c": 3.17}, "birefringence_at_long_wavelengths": 0.464, "birefringence_at_589_nm": 1.194, "abbe_number": null, "onset_of_direct_absorption_at_1_per_μm_eV": 0.86, "onset_above_band_gap_eV": 0.2, "onset_of_direct_absorption_at_10_per_μm_eV": 1.71, "direct_absorption_at_589_nm_per_μm": 20, "efficiency_of_an_ideal_solar_cell_0.5_μm_thick_by_direct_absorption_percent": 17.8}, "ground_state": {"method": "r²SCAN+rVV10", "program": "dft", "energy_above_hull_meV_per_atom": 0, "magnetic_order": "none"}, "notes_on_the_results": {"notes": ["Spin–orbit coupling takes much of HSE06's least direct gap, so this spectrum, which lacks it, may be far from the real one.", "Every transition is moved up by 0.10 eV, which makes the least direct gap 0.86 eV, as in HSE06. The band gap in HSE06 is 0.65 eV, and without phonons nothing is absorbed between the two.", "The transition across r²SCAN+rVV10's least direct gap, at a point near k = (0.04, 0, 0), is allowed: its Kane energy 2|p|²/m is 2.16 eV, as a mean over polarisations (1.7 across c and 3.1 along c).", "Up to 8 eV, the mean ε₂, smoothed by 0.1 eV, has peaks of 12 at 2.5 eV, 14 at 3.4 eV, 13 at 3.9 eV and 1.8 at 7.4 eV.", "Light of 589 nm lies above the direct gap, so the index there is the real part of a complex one, which we haven't tested and which can change fast with the wavelength. The mean index doesn't rise from 656 nm to 486, where it is 3.76 and 3.58, so it has no Abbe number.", "Sunlight (AM1.5G) offers 61.1 mA/cm² above the band gap of 0.65 eV, of which a film 500 nm thick on a mirror, with no reflection at its front, absorbs 51.2 by direct transitions. With only the radiative loss of a perfect absorber with that gap, a film's efficiency would be 17.8%.", "Spin–orbit coupling, which is left out, narrows the least direct gap by 0.37 eV, and may move the onsets by as much. A solar cell's efficiency could be far from this one.", "Spin–orbit coupling may invert these bands, which would make this spectrum's edge false."]}, "run_times": {"this_property": ["HSE06 single point with band energies (6 atoms, 147 k-points, bands at 5 k-points): 39 s on 16 vCPUs (Intel Xeon).", "r²SCAN+rVV10 single point with independent-particle optics (6 atoms, 192 k-points, 73 bands, k·p interpolation between the k-points): 46 s on 4 vCPUs (Intel Xeon).", "r²SCAN+rVV10 single point with independent-particle optics (6 atoms, 192 k-points, 1 k-point for the optics, 11 empty bands): 23 s on 4 vCPUs (Intel Xeon).", "Together these used 15 vCPU-minutes."]}}